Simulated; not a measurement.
{"formula": "Ca4BiPO", "space_group": "I4mm", "property": "piezoelectric response", "method": {"name": "r²SCAN, from the Berry phases and stresses of strained cells, the Born charges and the vibrations at Γ, at 0 K", "program": "dft", "known_error": "In our tests of r²SCAN on three crystals like wurtzite, d₃₃ was 2 to 20% from the measured one, and a soft crystal's coefficients, or those whose electrons' and atoms' parts largely cancel, can be much further off."}, "notes": ["The coefficients are the independent ones of one domain, in Voigt's notation, with x along a and y in the plane of a and b. e is for a held strain, and d for a free crystal. Both change sign in the inverted crystal.", "The values leave out spin–orbit coupling.", "The remaining notes are on the crystal's structure and ground state.", "Without spin–orbit coupling, the gap in r²SCAN of a compound of Pb, Bi or Po can be far wider than the real one, as it is in PbTe and Bi₂Te₃.", "With spin–orbit coupling a gap in r²SCAN is usually too narrow, so it needn't be nearer the real one than the gap without."], "structure": {"cell": {"a": 4.585, "c": 16.238}, "sites": [["Ca", "2a", 0, 0, 0], ["Ca", "2a", 0, 0, 0.3528], ["Ca", "4b", 0, 0.5, 0.1549], ["Bi", "2a", 0, 0, 0.8031], ["P", "2a", 0, 0, 0.5308], ["O", "2a", 0, 0, 0.1409]], "relaxed_in": "r²SCAN", "starting_structure": "a calculated one from the Open Quantum Materials Database"}, "values": {"largest_longitudinal_e_C_per_m2": 0.56, "largest_longitudinal_d_pC_per_N": 6.7, "largest_shear_d_pC_per_N": 6.8, "size_of_hydrostatic_d_pC_per_N": 3.7, "largest_longitudinal_g_mV_m_per_N": 51.3, "largest_thickness_coupling_k2_percent": 2.5, "largest_shear_thickness_coupling_k2_percent": 1.1, "largest_clamped_film_e31f_C_per_m2": 0.26, "largest_harvesting_figure_GPa": 0.38, "e_C_per_m2": {"e15": -0.08, "e31": -0.05, "e33": 0.56}, "d_pC_per_N": {"d15": -2.2, "d31": -1.5, "d33": 6.7}, "elastic_constants_GPa": {"C11": 112, "C12": 30.1, "C13": 25.1, "C33": 94.0, "C44": 35.0, "C66": 42.8}}, "ground_state": {"method": "r²SCAN", "program": "dft", "energy_above_hull_meV_per_atom": 7, "magnetic_order": "none"}, "notes_on_the_results": {"notes": ["The longitudinal e is largest in size along c, at +0.56 C/m². Of that, −0.15 comes from the electrons with the atoms held, and +0.71 from the atoms' shifts.", "A plate's most nearly longitudinal thickness vibration has a coupling k² of up to 2.5%, with the plate's normal along c. Along it, the static permittivity with the cell held is 14.3, and the stiffness against stretching is 94 GPa. A shear thickness vibration's k² is up to 1.1%, with the normal along (x, y, z) = (0.52, 0.00, 0.85). Its motion is along (x, y, z) = (0.84, 0.00, −0.55), with an e of 0.26 C/m² in size and a stiffness at zero field of 38.1 GPa. The static permittivity along that normal is 16.8.", "In a film that its substrate holds in the plane, the transverse coefficient e₃₁,f, which is the charge on its faces for a stretch in the plane, is up to 0.26 C/m² in size, with the film's normal along any direction 58° from c. With that normal, e₃₁,f is +0.26 C/m² for a stretch along (x, y, z) = (−0.53, 0.00, 0.85) if the normal lies between x and z, against −0.02 for one across that. Of the +0.26, −0.12 comes from the electrons with the atoms held, and +0.38 from the atoms' shifts, to which the vibration at 172 cm⁻¹ (54% P and 45% Ca, by kinetic energy) gives +0.34. The harvesting figure e₃₁,f²/ε is up to 0.38 GPa, with the normal along any direction 56° from c, where the film's relative permittivity is 20.8.", "In size, the largest longitudinal d is 6.7 pC/N, along c. The largest voltage coefficient g of a plate with electrodes on its faces, which is d over the free crystal's permittivity, both along its normal, is 51.3 mV m/N, along c. The largest shear coefficient of any cut is 6.8 pC/N in size, with the field along any direction 33° from c, and the shear in a plane that contains the field. The hydrostatic coefficient, which is the polarisation that an equal pressure on all sides gives, is 3.7 pC/N in size. For a field along the polar axis, in whichever sense gives the larger result, the least of the three principal strain coefficients is −1.5 pC/N."]}, "run_times": {"this_property": ["r²SCAN DFPT Γ-point phonons, permittivity and Born charges with their ground state (7 atoms, 100 k-points, 600-point k-mesh for the density and further k-points of its own for the field's response): 68 s on 16 vCPUs (Intel Xeon).", "r²SCAN single point with Berry-phase polarisation, 5 runs (7 atoms, 7×7×7 k-mesh): 19 to 82 s each on 4 vCPUs, summing to 2.9 min.", "Together these used 30 vCPU-minutes."]}}